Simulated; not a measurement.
{"series": "Responses to fields and strains: Zn0.67Mg0.33O with 2n In on cation sites and n cation vacancies, in a cell of 48 formula units, stress-free", "what_changes": "the number n", "about": "These values are gathered from the members' own records, and the series may have further members that aren't given here. A pair of members is compared in the methods that have both. The methods disagree on it if two put it in opposite orders, each by more than any stated margin, and it's otherwise too close to tell if one is within that margin. Signs are counted likewise. A percentage is null where the mean size is within the margin. Agreement between methods doesn't show that they're right.", "quantities": [{"quantity": "the wurtzite phase's static permittivity along c", "methods_and_checks": ["DFT, for one domain at 0 K, from structures that the learned potential PET-MAD proposed. Each functional has its own relaxations. Against measurements, the static permittivity of stress-free cells in r²SCAN+rVV10 had errors of +12 to +18% (2 values) in ZnO and its alloys."], "members": [{"member": "n = 0 (Zn32Mg16O48)", "r²SCAN+rVV10": 8.22, "r²SCAN": 8.32, "PBEsol": 9.02, "LDA": 8.49, "HSE06": 8.06}, {"member": "n = 1 (Zn29Mg16In2O48)", "r²SCAN+rVV10": 9.51, "r²SCAN": 9.86, "PBEsol": 10.57, "LDA": 9.75, "HSE06": 10.24}, {"member": "n = 2 (Zn26Mg16In4O48)", "r²SCAN+rVV10": 11.9, "r²SCAN": 11.4, "PBEsol": 12.04, "LDA": 11.67, "HSE06": 11.11}, {"member": "n = 3 (Zn23Mg16In6O48)", "note": "No value in r²SCAN+rVV10. It had 1 of its 24 columns turn over."}], "agreement": {"margin": 0.05, "all methods": {"on_each_member's_sign": {"agree": 3, "disagree": 0}, "on_each_pair's_order": {"agree": 3, "disagree": 0}}, "r²SCAN against r²SCAN+rVV10": {"on_each_member's_sign": {"agree": 3, "disagree": 0}, "on_each_pair's_order": {"agree": 3, "disagree": 0}, "mean_difference": -0.0167, "mean_absolute_difference_as_percent_of_the_mean_size": 3.2, "mean_absolute_difference_in_changes_between_members_as_percent_of_their_mean_size": 23.1}, "PBEsol against r²SCAN+rVV10": {"on_each_member's_sign": {"agree": 3, "disagree": 0}, "on_each_pair's_order": {"agree": 3, "disagree": 0}, "mean_difference": 0.667, "mean_absolute_difference_as_percent_of_the_mean_size": 6.7, "mean_absolute_difference_in_changes_between_members_as_percent_of_their_mean_size": 25.0}, "LDA against r²SCAN+rVV10": {"on_each_member's_sign": {"agree": 3, "disagree": 0}, "on_each_pair's_order": {"agree": 3, "disagree": 0}, "mean_difference": 0.0933, "mean_absolute_difference_as_percent_of_the_mean_size": 2.5, "mean_absolute_difference_in_changes_between_members_as_percent_of_their_mean_size": 13.6}, "HSE06 against r²SCAN+rVV10": {"on_each_member's_sign": {"agree": 3, "disagree": 0}, "on_each_pair's_order": {"agree": 3, "disagree": 0}, "mean_difference": -0.0733, "mean_absolute_difference_as_percent_of_the_mean_size": 5.7, "mean_absolute_difference_in_changes_between_members_as_percent_of_their_mean_size": 41.3}}}, {"quantity": "the wurtzite phase's e33, in C/m²", "methods_and_checks": ["DFT, for one domain at 0 K, from structures that the learned potential PET-MAD proposed. Each functional has its own relaxations. Against measurements, the constants e of stress-free cells in r²SCAN+rVV10 had errors of +9 to +43% (3 values) in ZnO and its alloys."], "members": [{"member": "n = 0 (Zn32Mg16O48)", "r²SCAN+rVV10": 1.45, "r²SCAN": 1.39, "PBEsol": 1.38, "LDA": 1.45, "HSE06": 1.31}, {"member": "n = 1 (Zn29Mg16In2O48)", "r²SCAN+rVV10": 1.79, "r²SCAN": 1.83, "PBEsol": 1.81, "LDA": 1.79, "HSE06": 2.34}, {"member": "n = 2 (Zn26Mg16In4O48)", "r²SCAN+rVV10": 2.57, "r²SCAN": 2.37, "PBEsol": 2.32, "LDA": 2.49, "HSE06": 2.29}, {"member": "n = 3 (Zn23Mg16In6O48)", "note": "No value in r²SCAN+rVV10. It had 1 of its 24 columns turn over."}], "agreement": {"margin": 0.015, "all methods": {"on_each_member's_sign": {"agree": 3, "disagree": 0}, "on_each_pair's_order": {"agree": 2, "disagree": 1}}, "r²SCAN against r²SCAN+rVV10": {"on_each_member's_sign": {"agree": 3, "disagree": 0}, "on_each_pair's_order": {"agree": 3, "disagree": 0}, "mean_difference": -0.0733, "mean_absolute_difference_as_percent_of_the_mean_size": 5.2, "mean_absolute_difference_in_changes_between_members_as_percent_of_their_mean_size": 21.4}, "PBEsol against r²SCAN+rVV10": {"on_each_member's_sign": {"agree": 3, "disagree": 0}, "on_each_pair's_order": {"agree": 3, "disagree": 0}, "mean_difference": -0.1, "mean_absolute_difference_as_percent_of_the_mean_size": 5.9, "mean_absolute_difference_in_changes_between_members_as_percent_of_their_mean_size": 24.1}, "LDA against r²SCAN+rVV10": {"on_each_member's_sign": {"agree": 3, "disagree": 0}, "on_each_pair's_order": {"agree": 3, "disagree": 0}, "mean_difference": -0.0267, "mean_absolute_difference_as_percent_of_the_mean_size": 1.4, "mean_absolute_difference_in_changes_between_members_as_percent_of_their_mean_size": 7.1}, "HSE06 against r²SCAN+rVV10": {"on_each_member's_sign": {"agree": 3, "disagree": 0}, "on_each_pair's_order": {"agree": 2, "disagree": 1}, "mean_difference": 0.0433, "mean_absolute_difference_as_percent_of_the_mean_size": 16.7, "mean_absolute_difference_in_changes_between_members_as_percent_of_their_mean_size": 74.1}}}, {"quantity": "the wurtzite phase's d33 with its plane clamped, in pm/V", "methods_and_checks": ["DFT, for one domain at 0 K, from structures that the learned potential PET-MAD proposed. Each functional has its own relaxations. Against measurements, the constants d of stress-free cells in r²SCAN+rVV10 had errors of +71 to +122% (2 values) in ZnO and its alloys."], "members": [{"member": "n = 0 (Zn32Mg16O48)", "r²SCAN+rVV10": 7.35, "r²SCAN": 7.04, "PBEsol": 7.26, "LDA": 7.02, "HSE06": 6.65}, {"member": "n = 1 (Zn29Mg16In2O48)", "r²SCAN+rVV10": 11.3, "r²SCAN": 11.73, "PBEsol": 12.03, "LDA": 10.74, "HSE06": 20.07}, {"member": "n = 2 (Zn26Mg16In4O48)", "r²SCAN+rVV10": 26.24, "r²SCAN": 22.67, "PBEsol": 22.52, "LDA": 23.34, "HSE06": 21.12}, {"member": "n = 3 (Zn23Mg16In6O48)", "note": "No value in r²SCAN+rVV10. It had 1 of its 24 columns turn over."}], "agreement": {"margin": 0.05, "all methods": {"on_each_member's_sign": {"agree": 3, "disagree": 0}, "on_each_pair's_order": {"agree": 3, "disagree": 0}}, "r²SCAN against r²SCAN+rVV10": {"on_each_member's_sign": {"agree": 3, "disagree": 0}, "on_each_pair's_order": {"agree": 3, "disagree": 0}, "mean_difference": -1.15, "mean_absolute_difference_as_percent_of_the_mean_size": 9.6, "mean_absolute_difference_in_changes_between_members_as_percent_of_their_mean_size": 21.2}, "PBEsol against r²SCAN+rVV10": {"on_each_member's_sign": {"agree": 3, "disagree": 0}, "on_each_pair's_order": {"agree": 3, "disagree": 0}, "mean_difference": -1.03, "mean_absolute_difference_as_percent_of_the_mean_size": 10.1, "mean_absolute_difference_in_changes_between_members_as_percent_of_their_mean_size": 23.6}, "LDA against r²SCAN+rVV10": {"on_each_member's_sign": {"agree": 3, "disagree": 0}, "on_each_pair's_order": {"agree": 3, "disagree": 0}, "mean_difference": -1.26, "mean_absolute_difference_as_percent_of_the_mean_size": 8.4, "mean_absolute_difference_in_changes_between_members_as_percent_of_their_mean_size": 13.6}, "HSE06 against r²SCAN+rVV10": {"on_each_member's_sign": {"agree": 3, "disagree": 0}, "on_each_pair's_order": {"agree": 3, "disagree": 0}, "mean_difference": 0.983, "mean_absolute_difference_as_percent_of_the_mean_size": 32.5, "mean_absolute_difference_in_changes_between_members_as_percent_of_their_mean_size": 73.5}}}, {"quantity": "the wurtzite phase's thickness coupling kt², in %", "methods_and_checks": ["DFT, for one domain at 0 K, from structures that the learned potential PET-MAD proposed. Each functional has its own relaxations. This quantity wasn't checked against measurements in ZnO."], "members": [{"member": "n = 0 (Zn32Mg16O48)", "r²SCAN+rVV10": 12.8, "r²SCAN": 11.7, "PBEsol": 11.2, "LDA": 11.9, "HSE06": 10.9}, {"member": "n = 1 (Zn29Mg16In2O48)", "r²SCAN+rVV10": 19.4, "r²SCAN": 19.7, "PBEsol": 18.9, "LDA": 18.2, "HSE06": 34.2}, {"member": "n = 2 (Zn26Mg16In4O48)", "r²SCAN+rVV10": 39.0, "r²SCAN": 34.7, "PBEsol": 32.9, "LDA": 36.0, "HSE06": 32.9}, {"member": "n = 3 (Zn23Mg16In6O48)", "note": "No value in r²SCAN+rVV10. It had 1 of its 24 columns turn over."}], "agreement": {"margin": 0.15, "all methods": {"on_each_member's_sign": {"agree": 3, "disagree": 0}, "on_each_pair's_order": {"agree": 2, "disagree": 1}}, "r²SCAN against r²SCAN+rVV10": {"on_each_member's_sign": {"agree": 3, "disagree": 0}, "on_each_pair's_order": {"agree": 3, "disagree": 0}, "mean_difference": -1.7, "mean_absolute_difference_as_percent_of_the_mean_size": 8.0, "mean_absolute_difference_in_changes_between_members_as_percent_of_their_mean_size": 17.6}, "PBEsol against r²SCAN+rVV10": {"on_each_member's_sign": {"agree": 3, "disagree": 0}, "on_each_pair's_order": {"agree": 3, "disagree": 0}, "mean_difference": -2.73, "mean_absolute_difference_as_percent_of_the_mean_size": 11.5, "mean_absolute_difference_in_changes_between_members_as_percent_of_their_mean_size": 21.4}, "LDA against r²SCAN+rVV10": {"on_each_member's_sign": {"agree": 3, "disagree": 0}, "on_each_pair's_order": {"agree": 3, "disagree": 0}, "mean_difference": -1.7, "mean_absolute_difference_as_percent_of_the_mean_size": 7.2, "mean_absolute_difference_in_changes_between_members_as_percent_of_their_mean_size": 8.0}, "HSE06 against r²SCAN+rVV10": {"on_each_member's_sign": {"agree": 3, "disagree": 0}, "on_each_pair's_order": {"agree": 2, "disagree": 1}, "mean_difference": 2.27, "mean_absolute_difference_as_percent_of_the_mean_size": 32.0, "mean_absolute_difference_in_changes_between_members_as_percent_of_their_mean_size": 79.8}}}, {"quantity": "the wurtzite phase's C33, in GPa", "methods_and_checks": ["DFT, for one domain at 0 K, from structures that the learned potential PET-MAD proposed. Each functional has its own relaxations. Against measurements, the stiffness of stress-free cells in r²SCAN+rVV10 had errors of −19 to +14% (5 values) in ZnO and its alloys."], "members": [{"member": "n = 0 (Zn32Mg16O48)", "r²SCAN+rVV10": 197.0, "r²SCAN": 197.0, "PBEsol": 190.0, "LDA": 206.0, "HSE06": 198.0}, {"member": "n = 1 (Zn29Mg16In2O48)", "r²SCAN+rVV10": 159.0, "r²SCAN": 156.0, "PBEsol": 151.0, "LDA": 167.0, "HSE06": 117.0}, {"member": "n = 2 (Zn26Mg16In4O48)", "r²SCAN+rVV10": 98.0, "r²SCAN": 104.0, "PBEsol": 103.0, "LDA": 107.0, "HSE06": 108.0}, {"member": "n = 3 (Zn23Mg16In6O48)", "note": "No value in r²SCAN+rVV10. It had 1 of its 24 columns turn over."}], "agreement": {"margin": 1.5, "all methods": {"on_each_member's_sign": {"agree": 3, "disagree": 0}, "on_each_pair's_order": {"agree": 3, "disagree": 0}}, "r²SCAN against r²SCAN+rVV10": {"on_each_member's_sign": {"agree": 3, "disagree": 0}, "on_each_pair's_order": {"agree": 3, "disagree": 0}, "mean_difference": 1.0, "mean_absolute_difference_as_percent_of_the_mean_size": 2.0, "mean_absolute_difference_in_changes_between_members_as_percent_of_their_mean_size": 9.1}, "PBEsol against r²SCAN+rVV10": {"on_each_member's_sign": {"agree": 3, "disagree": 0}, "on_each_pair's_order": {"agree": 3, "disagree": 0}, "mean_difference": -3.33, "mean_absolute_difference_as_percent_of_the_mean_size": 4.4, "mean_absolute_difference_in_changes_between_members_as_percent_of_their_mean_size": 13.1}, "LDA against r²SCAN+rVV10": {"on_each_member's_sign": {"agree": 3, "disagree": 0}, "on_each_pair's_order": {"agree": 3, "disagree": 0}, "mean_difference": 8.67, "mean_absolute_difference_as_percent_of_the_mean_size": 5.7, "mean_absolute_difference_in_changes_between_members_as_percent_of_their_mean_size": 1.0}, "HSE06 against r²SCAN+rVV10": {"on_each_member's_sign": {"agree": 3, "disagree": 0}, "on_each_pair's_order": {"agree": 3, "disagree": 0}, "mean_difference": -10.3, "mean_absolute_difference_as_percent_of_the_mean_size": 11.7, "mean_absolute_difference_in_changes_between_members_as_percent_of_their_mean_size": 52.5}}}]}